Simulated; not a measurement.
{"formula": "PdAuAl2", "space_group": "P4/mmm", "property": "Mössbauer parameters", "of": {"nucleus": "197Au"}, "method": {"name": "r²SCAN", "program": "dft", "known_error": "Those of linear gold(I) were 11 to 38% too small, and those of square-planar gold(III) up to 1.9 mm/s off, most of all where the measured one is near zero."}, "notes": ["Spin–orbit coupling is left out, which can move the gradients at and beside Au. In our tests it moved some heavy elements' by next to nothing, and Bi's in Bi₂Se₃ by over half.", "The line was fitted to shifts from −1.47 to +2.45 mm/s, so one outside that range may be further off."], "structure": {"cell": {"a": 3.112, "c": 6.22}, "sites": [["Pd", "1a", 0, 0, 0], ["Au", "1b", 0, 0, 0.5], ["Al", "2h", 0.5, 0.5, 0.2368]], "relaxed_in": "r²SCAN", "starting_structure": "a calculated one from the Alexandria database"}, "values": {"sites": {"Au": {"isomer_shift_mm_per_s": null, "quadrupole_splitting_mm_per_s": -0.54, "Vzz_1e21_V_per_m2": -5.09, "asymmetry": 0, "Vzz_axis": "along c"}}}, "ground_state": {"method": "r²SCAN", "program": "dft", "energy_above_hull_meV_per_atom": 75, "magnetic_order": "none"}, "notes_on_the_results": {"notes": ["The parameters are for atoms at rest. Velocities are for the γ ray of 77.3 keV. The splitting has the sign of eQVzz, for the ground level's tabulated quadrupole moment Q of +547 mb (Stone, IAEA, INDC(NDS)-0833, 2021).", "At Au the isomer shift comes out as +3.00 mm/s.", "By Löwdin's projections in the DFT code, Au's d orbitals hold 9.59 electrons, and dxy + dx²−y² − (dxz + dyz)/2 − dz² is +0.01, with z along the axis of Vzz. These counts move charge from anions to cations, so they compare only between sites with like neighbours, and to about 0.03 electron. A positive imbalance makes Vzz more positive, but uneven p orbitals, which aren't counted, often outweigh it.", "The isomer shift is against a source in Pt, from the density at the nucleus by a straight line that is fitted to the measured shifts of 12 sites. It misses those by nearly a fifth of their range, so the shift isn't given as a value."]}, "run_times": {"this_property": ["r²SCAN single point with electric field gradients (4 atoms, 16,250 k-points): 80 s on 4 vCPUs (Intel Xeon).", "r²SCAN single point with electric field gradients on a coarser k-mesh as a check (4 atoms, 6,084 k-points): 21 s on 4 vCPUs (Intel Xeon).", "r²SCAN single point (4 atoms, 3,388 k-points): 14 s on 4 vCPUs (AMD EPYC).", "Together these used 7.7 vCPU-minutes."]}}